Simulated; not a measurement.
{"formula": "Co4AmO8", "space_group": "C2/m", "property": "orbital make-up of the electronic states", "method": {"name": "r²SCAN+U (U = 2.3 eV on Co), with Löwdin's projections of the states", "program": "our DFT code", "known_error": "In our tests on eleven compounds of Cr to Ni, VASP's U, which acts on other orbitals than our DFT code's, gave the d states 1 to 9 points more of the valence edge, in one made the lowest empty state another band's, and moved the d states' centre up by up to 0.4 eV and the anion's p down by up to 0.6 in the five where those were compared, while another choice of orbitals often changes a share by 10 to 60% of itself."}, "notes": ["Our DFT code projects the states on free atoms' orbitals, made orthogonal by Löwdin's method, and our own script averages over energy, so counts and shares are approximate.", "A shell's centre is the mean energy of the middle 80% of its filled states, over all its element's atoms, and its marks are the means around their 10% and 90% points. Its count includes its share of the bonds, so a formally empty shell has one too.", "What a shell has below the lowest energy that is counted, as in the 2s bands of N, O and F, is left out, so its count can be short.", "Energies are from the Fermi level, and states are counted down to −12 eV. A shell may have gaps between its marks, so its centre is a mean and needn't be a level. Weight in a distant band can pull a mark far out, and the centre too.", "The U lowers the filled states of the shell that it acts on and raises the empty ones, so these figures depend on its size.", "In reality the 5f states of Am are much changed by spin–orbit coupling and by correlation, which are left out, so their figures are only a rough guide.", "Densities of states are of both spins, and are converged to about 5%, except beside narrow peaks and in dips. Those at the Fermi level are averaged over about 0.1 eV, so beside a steep edge they take in its tail.", "The rest of the states lies in shells that aren't named, such as most elements' outer s, or in no orbital, as between the atoms. Most metals' empty p shells aren't projected on, so their neighbours' counts and shares take in part of that weight.", "The d shell of Am is wide enough to take in part of the neighbours' states, so its weight in the filled states and at the Fermi level can be too high.", "The remaining notes are on the crystal's structure and ground state.", "Nearly all the compounds of Am from which the hull is built are copies of like elements' compounds, so a missing competing phase is likelier than usual.", "A partly filled 5f shell has several states in r²SCAN, and a calculation can end in one that is up to 0.1 eV per atom above the lowest, with another gap and another ranking of the magnetic orders. In our tests against measurement, r²SCAN bound trivalent americium too weakly, by about 0.8 eV for each Am atom, and tetravalent by 0.4. So it can make americium divalent where it really isn't.", "The ground state's moments on americium are the spins alone, without the orbital moments that spin–orbit coupling brings. In trivalent americium, the usual kind, the orbital moment cancels the spin, so americium may really have no moment.", "r²SCAN puts the filled 5f levels of americium too high and the empty ones too low, which can close a gap, and then makes its magnetic order unreliable.", "r²SCAN+U can choose the wrong magnetic order, or give one to a crystal that really has none."], "caution": "The crystal's structure or ground state is in some doubt; see the notes after the results.", "structure": {"cell": {"a": 9.733, "b": 5.626, "c": 6.119, "beta": 120.51}, "sites": [["Co", "2a", 0, 0, 0], ["Co", "2b", 0, 0.5, 0], ["Co", "4e", 0.25, 0.25, 0], ["Am", "2c", 0, 0, 0.5], ["O", "4i", 0.2253, 0, 0.1839], ["O", "4i", 0.2711, 0, 0.8082], ["O", "8j", 0.0233, 0.2459, 0.8085]], "relaxed_in": "r²SCAN+U (U = 2.3 eV on Co)", "starting_structure": "a guess, made by putting other elements into another crystal's structure, with its cell estimated from like compounds, by learned potentials and a fit to DFT's volumes"}, "values": {"filled_shells": {"Co 3d": {"electrons_per_atom": 7.2, "centre_eV": -2.59, "lower_mark_eV": -5.7, "upper_mark_eV": -0.7}, "Am 6d": {"electrons_per_atom": 1.1, "centre_eV": -4.7, "lower_mark_eV": -6.6, "upper_mark_eV": -1.9}, "Am 5f": {"electrons_per_atom": 6.0, "centre_eV": -1.72, "lower_mark_eV": -3.8, "upper_mark_eV": -0.9}, "O 2p": {"electrons_per_atom": 4.9, "centre_eV": -3.8, "lower_mark_eV": -6.2, "upper_mark_eV": -1.0}}, "states_at_the_fermi_level_per_eV_per_atom": 0.33, "mean_states_per_eV_per_atom_in_ranges_from_the_fermi_level": {"−1.5 to 0 eV": 0.99, "−0.3 to 0 eV": 0.51, "0 to 0.3 eV": 0.34, "0 to 1.5 eV": 0.1}, "shares_at_the_fermi_level_percent": {"O 2p": 35, "Co 3d": 32, "Am 5f": 29, "the rest": 2}, "states_at_the_fermi_level_per_eV_per_atom_of_its_element": {"Co 3d": 0.35, "Am 6d": 0.016, "Am 5f": 1.27, "O 2p": 0.19}}, "ground_state": {"method": "r²SCAN+U", "program": "our DFT code", "energy_above_hull_meV_per_atom": 150, "magnetic_order": "ferromagnetic"}, "notes_on_the_results": {"notes": ["Within 1.5 eV of the Fermi level the density of states, per eV and atom and averaged over about 0.1 eV, is highest (1.80) at −1.25 eV. It stays above half of that from −2.12 to −0.88 eV, which reaches beyond those 1.5 eV. Unaveraged, it is under 0.002, as in a gap or a very light band, from about +0.58 to +1.63 eV.", "The remaining notes are on the crystal's structure and ground state.", "The crystal's relaxation began in space group R-3m with 13 atoms in the primitive cell, and didn't keep that symmetry.", "The crystal comes out as a metal with its U, which suits insulators: a U favours moments, and an order of charges or orbitals that would open a gap can be missed.", "Spin–orbit coupling takes the ground state's density of states at the Fermi level from 0.33 to 0.26 per eV per atom."]}, "run_times": {"this_property": ["Our DFT code, r²SCAN+U single point with density of states (13 atoms, 448 k-points, 2,548-point k-mesh for the density of states, spin-polarised): 2.4 min on 16 vCPUs (Intel Xeon)."]}}